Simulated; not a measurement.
{"property": "migration barrier, by several methods", "host": "ZnO", "host_structure": "wurtzite", "defect": "interstitial Ar", "charge": 0, "unpaired_electrons": 0, "definition": "The highest point of the lowest path that was found on which the guest can travel without end in at least one direction, counted from the defect's lowest form (a form is a relaxed local minimum), at a fixed charge and spin. As for diffusion in equilibrium, the path needn't pass through that form, though a guest that starts there has to get out of it first. The guest may take a host atom's site while that atom stays beside it (within 3.3 Å for the lowest form, unless the path has a lower one, and about 4.7 Å on the way, or 0.3 Å more in the larger cell). It leaves out the energy to form the defect, and any trapping at others. That path is r²SCAN's, for travel within the (0 0 1) plane. Only this charge was tried. It needn't be the stable one at a given Fermi level.", "in_every_method": "The structures are r²SCAN's, in fixed supercells on the host's r²SCAN lattice, and the other methods' values are at those. A method shares the doubts of those that it builds on. There is no zero-point, thermal or spin–orbit term, and the two functionals have no added dispersion term. The values are for supercells with no spin polarisation, and a state with opposite moments on two parts of the defect can be lower.", "check_against_measurements": "The only measured barriers of interstitials in oxides were of H, Li and He in TiO₂, SnO₂ and In₂O₃. The methods agreed far better with each other than with those. The search can miss a lower form or path, which no later method would mend, and a measured barrier can include trapping or be along a harder direction.", "methods": [{"method": "r²SCAN", "program": "dft", "how": "Plane-wave PAW DFT, on the host's r²SCAN lattice, with the supercell fixed and all atoms free. Forms were relaxed from many starts and joined by climbing-image elastic bands, in r²SCAN at 420 eV, in 96 sites with one mean-value k-point. The search then went on from its low forms and hops in 300 sites with one mean-value k-point. In all it took 68 relaxations and 58 bands in r²SCAN. r²SCAN's barrier is from single points on the deciding structures, at 520 eV with 2×2×2 k-points. Those runs were made earlier, and aren't among the times below.", "known_error": "It missed 5 measured barriers in oxides by 0.42 eV on average (at worst 1.16 too low).", "barrier_eV": 0.69}, {"method": "HSE06", "program": "dft", "how": "r²SCAN's value, plus the change from r²SCAN to HSE06 in self-consistent single points, in 96 sites at 520 eV with one mean-value k-point.", "known_error": "It missed 5 measured barriers in oxides by 0.44 eV on average (at worst 1.17 too low).", "barrier_eV": 0.65}, {"method": "RPA+ on r²SCAN's orbitals", "program": "dft", "how": "r²SCAN's value, plus the change from r²SCAN to exact exchange with random-phase correlation and a local short-range correction, evaluated once on r²SCAN's orbitals. That is for the whole cell of 96 sites at 500 eV, without the cores' correlation, at the one k-point (½, ½, 0).", "known_error": "It missed 5 measured barriers in oxides by 0.47 eV on average (at worst 1.16 too low). Another k-point moved its change by up to 0.24 eV in a test with a small gap, and by 0.03 or less in four others.", "barrier_eV": 0.74, "each_run_with_its_scf": ["31.9 minutes on 32 vCPUs, with 26 GiB", "31.6 minutes on 32 vCPUs, with 26 GiB"]}, {"method": "RPA+ on HSE06's orbitals", "program": "dft", "how": "HSE06's value, plus the change from HSE06 to exact exchange with random-phase correlation and a local short-range correction, evaluated once on HSE06's orbitals. That is for the whole cell of 96 sites at 500 eV, without the cores' correlation, at the one k-point (½, ½, 0).", "known_error": "It missed 5 measured barriers in oxides by 0.47 eV on average (at worst 1.16 too low). Other k-points moved its change by up to 0.05 eV in five hops in Si and Ge.", "barrier_eV": 0.73, "each_run_with_its_scf": ["37.1 minutes on 32 vCPUs, with 35 GiB", "35.8 minutes on 32 vCPUs, with 35 GiB"]}, {"method": "CCSD(T) embedded in RPA+", "program": "dft", "how": "The value in RPA+ on HSE06's orbitals, plus the change when coupled cluster with singles, doubles and perturbative triples replaces it for 86 electrons on and around 1 Ar, 3 Zn and 6 O, in the same cell and at the same k-point. It keeps about 8 to 11 virtual natural orbitals for each occupied one, with an MP2 correction for more. The rest of the crystal stays in RPA+.", "known_error": "It missed 5 measured barriers in oxides by 0.46 eV on average (at worst 1.13 too low). A larger region or more virtual orbitals moved it by up to 0.03 eV in five simple closed-shell hops.", "barrier_eV": 0.72, "each_run_with_its_scf_and_rpa": ["124.4 minutes on 60 vCPUs, with 55 GiB", "130.6 minutes on 60 vCPUs, with 55 GiB"]}], "warnings_in_those_runs": {"correlation_precision": "With these settings, the correlated method runs partly below double precision."}, "structures": {"about": "r²SCAN's places in the smaller cell, in Å, of the atoms near the change, at the minimum and then at the saddle, where like atoms are paired by nearness. The saddle needn't lie beside the minimum, so the arrows needn't show a single hop, and an atom's periodic image may be nearer to the guest than the place that is shown. A star marks CCSD(T)'s region.", "unit_cell_ang": [[3.235, 0.0, 0.0], [-1.618, 2.802, 0.0], [0.0, 0.0, 5.211]], "supercell_ang": [[0.0, 0.0, 10.422], [0.0, 11.207, 0.0], [-9.705, -5.603, 0.0]], "atoms": ["Ar* 0.00 0.00 0.00 → 1.13 0.32 -0.01", "Zn* 3.16 -0.05 -0.98 → 3.21 -0.06 -1.68", "O* 4.84 -0.94 -1.55 → 4.89 -0.96 -1.65", "O* 1.71 -0.99 -1.90 → 1.65 -1.12 -2.09", "O* 3.20 1.85 -1.53 → 3.20 1.87 -1.63", "O* 3.15 -0.05 1.03 → 3.23 -0.06 1.58", "Zn* -0.01 0.00 -2.24 → -0.02 -0.03 -2.09", "O* -0.01 0.00 2.34 → -0.06 -0.04 2.14", "O* 3.35 0.07 -4.20 → 3.33 0.06 -4.17", "Zn* 1.68 -0.98 2.00 → 1.65 -1.06 2.09", "O -0.01 1.98 -1.90 → -0.02 1.95 -1.84", "Zn 1.53 2.77 -0.98 → 1.56 2.83 -0.99", "Zn -0.01 1.95 2.00 → -0.01 1.92 1.90", "O -1.72 -0.99 -1.90 → -1.67 -0.96 -1.74", "O 1.53 2.76 1.03 → 1.57 2.82 1.04", "Zn 4.88 -0.94 -3.52 → 4.94 -0.98 -3.68", "Zn -1.70 -0.98 2.00 → -1.70 -0.98 1.85", "Zn 3.26 1.89 -3.50 → 3.25 1.95 -3.65", "Zn 1.79 -1.04 -3.92 → 1.67 -1.04 -4.11", "Zn 1.62 -2.72 -0.98 → 1.61 -2.74 -0.99", "Zn 3.20 1.85 1.59 → 3.20 1.86 1.69", "Zn 4.83 -0.94 1.61 → 4.89 -0.96 1.71", "Zn 4.86 -2.81 -0.95 → 4.86 -2.80 -0.94", "O 1.61 -2.72 1.03 → 1.60 -2.73 1.02", "Zn 4.83 2.79 -0.95 → 4.81 2.77 -0.94"]}, "run_times": ["r²SCAN single point, in the DFT code, 2 runs (97 atoms): 10 to 11 s each on 16 vCPUs (AMD EPYC).", "HSE06 single point, in the DFT code, 2 runs (97 atoms): 56 s each on 16 vCPUs (AMD EPYC).", "RPA+ single point on r²SCAN's orbitals, in the DFT code, 2 runs (97 atoms): 1,900 to 1,918 s each on 32 vCPUs (AMD EPYC).", "RPA+ single point on HSE06's orbitals, in the DFT code, 2 runs (97 atoms): 2,149 to 2,228 s each on 32 vCPUs (AMD EPYC).", "CCSD(T) within RPA+ single point on HSE06's orbitals, in the DFT code, 2 runs (97 atoms): 7,464 to 7,839 s each on 60 vCPUs (Intel Xeon)."]}